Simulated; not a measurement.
{"formula": "BaSn2", "space_group": "Fd-3m", "property": "electric field gradients and quadrupole couplings", "method": {"name": "r²SCAN", "program": "dft", "known_error": "In our tests on 74 crystals, 83 quadrupole couplings of various elements lay typically 10% from the measured ones, and within 25% four times in five, though small ones can be far off."}, "notes": ["The gradients are for atoms at rest. Vzz is the tensor's principal value of largest size.", "Spin–orbit coupling is left out, which can move the gradients at and beside Sn. In our tests it moved some heavy elements' by next to nothing, and Bi's in Bi₂Se₃ by over half."], "structure": {"origin_choice": 2, "cell": {"a": 9.163}, "sites": [["Ba", "8a", 0.125, 0.125, 0.125], ["Sn", "16d", 0.5, 0.5, 0.5]], "relaxed_in": "r²SCAN", "starting_structure": "a calculated one from the Alexandria database"}, "values": {"sites": {"Ba": {"Vzz_1e21_V_per_m2": 0.0}, "Sn": {"Vzz_1e21_V_per_m2": 13.8, "asymmetry": 0.0, "Vzz_axis": "along ⟨111⟩"}}}, "ground_state": {"method": "r²SCAN", "program": "dft", "energy_above_hull_meV_per_atom": 132, "magnetic_order": "none"}, "notes_on_the_results": {"notes": ["Among the atoms of Sn, Vzz lies along 4 different directions.", "By Löwdin's projections, Sn's p orbital along the axis of Vzz holds 0.72 electrons, and the two across it 0.93 each on average. These counts move charge from anions to cations, so they compare only between sites with like neighbours, and to about 0.03 electron. In our tests such counts followed large changes of a gradient, but not always those of about 10%.", "The remaining notes are on the crystal's structure and ground state.", "The crystal lies 132 meV per atom above another structure of this formula, a measured one (COD 8102994) in space group P-3m1."]}, "run_times": {"this_property": ["r²SCAN single point with electric field gradients, 2 runs (6 atoms): 9 s (1,024 k-points) and 13 s (13×13×13 k-mesh) on 4 vCPUs (Intel Xeon).", "r²SCAN single point (6 atoms, 8×8×8 k-mesh): 8 s on 4 vCPUs (Intel Xeon).", "Together these used 2.0 vCPU-minutes."]}}